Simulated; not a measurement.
{"formula": "BaPdThTe3", "space_group": "Cmcm", "property": "orbital make-up of the electronic states", "method": {"name": "r²SCAN+rVV10, with Löwdin's projections of the states", "program": "our DFT code", "known_error": "In our tests on 61 crystals, our DFT code and VASP agreed within 0.05 eV on a centre and 1 point on a share nine times in ten, but another choice of orbitals often changes a share by 10 to 60% of itself, and typically moves a centre by 0.1 eV, or by 0.3 for an early metal's d and 0.7 for a metal's p."}, "notes": ["Our DFT code projects the states on free atoms' orbitals, made orthogonal by Löwdin's method, and our own script averages over energy, so counts and shares are approximate.", "A shell's centre is the mean energy of the middle 80% of its filled states, over all its element's atoms, and its marks are the means around their 10% and 90% points. Its count includes its share of the bonds, so a formally empty shell has one too.", "Energies are from the valence-band top, and states are counted down to −12 eV, or −17 for Ba 5p, Th 6d, Te 5s and Te 5p. A shell may have gaps between its marks, so its centre is a mean and needn't be a level. Weight in a distant band can pull a mark far out, and the centre too.", "The shares of the highest filled and the lowest empty state are means over any states that are degenerate with them. Those within 0.3 eV can differ, since a flatter band nearby can outweigh that state.", "In reality the 5f states of Th are much changed by spin–orbit coupling and by correlation, which are left out, so their figures are only a rough guide.", "The rest of the states lies in shells that aren't named, such as most elements' outer s, or in no orbital, as between the atoms. Most metals' empty p shells aren't projected on, so their neighbours' counts and shares take in part of that weight.", "The empty d shell of Ba is projected on for the shares, and not for the counts.", "The d shells of Ba and Th are wide enough to take in part of the neighbours' states, so their weight in the filled states can be too high.", "The f shell of Th is empty in the free atom, so its count is mixed in from other states, and its weight in the filled states depends much on the projection.", "r²SCAN puts the empty f levels of Th too low, so their share of the lowest empty states can be too high.", "These states are calculated without spin–orbit coupling, which would split Ba 5p, Te 5p, Th 5f and Th 6d.", "The remaining notes are on the crystal's structure and ground state.", "Without spin–orbit coupling, a narrow gap in r²SCAN+rVV10 of a compound of Sb, Te, Hg or Tl can be too wide as well as too narrow."], "structure": {"cell": {"a": 4.459, "b": 15.043, "c": 11.371}, "sites": [["Ba", "4c", 0, 0.2501, 0.25], ["Pd", "4c", 0, 0.5302, 0.25], ["Th", "4a", 0, 0, 0], ["Te", "4c", 0, 0.9228, 0.25], ["Te", "8f", 0, 0.3584, 0.5591]], "relaxed_in": "r²SCAN+rVV10", "starting_structure": "a calculated one from the Alexandria database"}, "values": {"filled_shells": {"Ba 5p": {"electrons_per_atom": 6.0, "centre_eV": -13.92, "lower_mark_eV": -14.1, "upper_mark_eV": -13.3}, "Pd 4d": {"electrons_per_atom": 9.5, "centre_eV": -2.29, "lower_mark_eV": -3.9, "upper_mark_eV": -0.8}, "Th 6d": {"electrons_per_atom": 2.6, "centre_eV": null, "lower_mark_eV": null, "upper_mark_eV": -1.1}, "Th 5f": {"electrons_per_atom": 0.6, "centre_eV": -1.72, "lower_mark_eV": -4.5, "upper_mark_eV": -0.5}, "Te 5s": {"electrons_per_atom": 1.7, "centre_eV": -11.23, "lower_mark_eV": -11.8, "upper_mark_eV": -9.6}, "Te 5p": {"electrons_per_atom": 4.7, "centre_eV": -2.97, "lower_mark_eV": -4.4, "upper_mark_eV": -1.0}}, "shares_within_0.3_eV_of_the_valence_band_top_percent": {"Te 5p": 42, "Pd 4d": 40, "Th 5f": 9, "Ba 5d": 4, "Th 6d": 3, "the rest": 2}, "shares_within_0.3_eV_of_the_conduction_band_bottom_percent": {"Th 6d": 56, "Ba 5d": 16, "Te 5p": 8, "Pd 4d": 7, "Th 5f": 6, "Te 5s": 1, "the rest": 6}, "shares_of_the_highest_filled_state_percent": {"Te 5p": 46, "Pd 4d": 34, "Th 5f": 15, "Ba 5d": 4, "the rest": 1}, "shares_of_the_lowest_empty_state_percent": {"Th 6d": 51, "Ba 5d": 18, "Pd 4d": 13, "Te 5p": 9, "Te 5s": 1, "Th 5f": 1, "the rest": 7}}, "ground_state": {"method": "r²SCAN+rVV10", "program": "our DFT code", "energy_above_hull_meV_per_atom": 0, "magnetic_order": "none"}, "notes_on_the_results": {"notes": ["Part of Th 6d lies far down, among the s bands, which pull its lower mark down to −9.6 eV, and can pull its centre too, which comes out at −3.47 eV, so neither is given as a value.", "The highest energy at which Ba 5p holds most of the states is −13.70 eV, and the next band begins 1.50 eV above that."]}, "run_times": {"this_property": ["Our DFT code, r²SCAN+rVV10 single point with density of states, 2 runs (12 atoms, 147 k-points, 845-point k-mesh for the density of states): 27 to 76 s each on 16 vCPUs.", "Of these, the runs added for the analysis of the shells (methods run: r²SCAN+rVV10) used 7.2 vCPU-minutes.", "Of these, the runs added for the analysis of the band edges (methods run: r²SCAN+rVV10) used 20 vCPU-minutes.", "A calculation may also rest on runs that weren't added for it."]}}